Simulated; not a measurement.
{"material": "amorphous SiO₂/largely crystalline HfO₂ with an oxide layer of 75% Eu and 25% U", "family": "dipole layers between amorphous silica and largely crystalline hafnia", "design": {"dopant": "Eu", "codopant": "U", "share": 25}, "added_cations_1e14_per_cm2": {"Eu": 5.44, "U": 1.81}, "method": "Learned potentials made this structure. NEP89 quenched the two films, and PET-MAD relaxed them, and then, with every mass set to 25 u, melted the middle of the stack at 5000 K, held it at 3200 K for 4.5 ps, cooled it to 1400 K in 9 ps and then to 100 K, and relaxed it. r²SCAN in VASP at 420 eV (PAW, Γ point, dipole correction) then relaxed it for up to 12 steps, towards 0.12 eV/Å. Atoms tagged 0 stayed where the potentials put them, and those tagged 2 moved as one body. A threshold shift is the vacuum step of a blank, which is the same stack with a layer of HfO₂, less this stack's. The learned potential is poor for open 4f shells, so it melted Y in place of Eu, and only the DFT relaxation tells the two apart. There Eu is trivalent, with its 4f electrons held in the core, so their levels are left out of the gap. Our DFT code has no PAW file of Eu, Gd or Yb with 4f in the core, so VASP calculated these cells. The undoped ones are our DFT code's.", "check_against_measurements": "This method missed its check: for six elements, differences between mean shifts were 0.32 V off, where 0.25 was allowed and predicting no change gives 0.44. That supports a large change's direction, and not its size. The other quantities are unchecked. No measured shift was compared for Eu. No measured shift was compared for U.", "limits": "There is no silicon channel, gate metal or fixed charge, and the layer was put at the interface by hand. The potentials have no explicit long-range electrostatics. PET-MAD's energies favour large dipoles more than r²SCAN's do, so it probably exaggerates differences between layers. The slab's free faces can set its gap. The melt's height is fixed by an assumed volume for each oxide, which the added thickness mostly repeats.", "note": "This is one small glass. Its step scatters from glass to glass by 0.6 to 1.2 V, depending on the layer, so only the mean of many is a prediction. A state's shares are of its weight inside VASP's PAW spheres, and another division would give other shares.", "zero_of_the_shifts": "The blank only adds HfO₂ to HfO₂, which should shift nothing, yet its vacuum step lies 0.26 ± 0.05 V from that of the stack with no layer, for an unknown cause. So the zero of these shifts is unsure by about that much, and those from the blank were mostly more negative than the measured ones.", "threshold_shift_of_all_cells_V": {"mean": -0.337, "standard_error": 0.071, "cells": 123, "mean_from_the_stack_with_no_layer": -0.099}, "r2SCAN": {"vacuum_step_hafnia_less_silica_eV": -1.692, "slab_gap_eV": 0.972, "highest_filled_state_shares": {"O": 0.99, "Si": 0.01, "Hf": 0.0, "U": 0.0, "Eu": 0.01}, "lowest_empty_state_shares": {"O": 0.04, "Si": 0.0, "Hf": 0.01, "U": 0.95, "Eu": 0.0}, "threshold_shift_V": 0.264, "largest_force_left_eV_per_angstrom": 0.368, "dopants": {"Eu": {"effective_coordination_number": 4.82, "oxygen_bond_angstrom": 2.294, "share_of_its_oxygens_on_Si": 0.57, "share_of_its_oxygens_on_Hf": 0.43}, "U": {"effective_coordination_number": 5.08, "oxygen_bond_angstrom": 2.068, "share_of_its_oxygens_on_Si": 0.36, "share_of_its_oxygens_on_Hf": 0.64}}, "Si_O_Si_bridges": 40, "oxygens_on_one_Si": 16, "O_O_bonds": 0}, "structure_from_the_learned_potentials": {"cell_angstrom": [10.5, 10.5, 30.0], "elements": "O Si Si Si O O O Si O O O Si Si O Si O Si Si Si O Si O O Si O O O Si Si O O O O O Si O O Si O O Si O O O O Si O O Si O O O O Si O Si O O O Si Si O O Si O O O O O O O O O O O O O O O Hf O O O Hf O O O Hf O O Hf O Hf O O O O Hf O O O Hf O O Hf O O Hf Hf Hf O O O Hf O Hf O O O O O Hf Hf Hf Hf O O O Hf Hf O O Hf O O O Hf Hf Hf O Hf O O O U Eu Eu O O O O Eu U Eu O Eu O O Eu O O O O O O O O", "tags": "00111100000110111001000110100110001110100111110011010100111110001101111012212111111212121221211121122221122121122121221212122111122212221121222111111111111111111111111", "positions_angstrom": [[3.377, 3.662, 6.079], [4.443, 4.417, 7.063], [7.052, 6.389, 9.257], [4.013, 2.726, 15.317], [8.189, 7.212, 10.052], [1.364, 9.706, 14.799], [4.053, 10.207, 8.528], [3.452, 9.07, 7.525], [10.32, 10.194, 5.892], [0.429, 7.787, 7.176], [9.6, 4.135, 7.39], [3.639, 8.639, 12.294], [4.748, 10.493, 9.982], [0.727, 4.237, 5.435], [7.728, 0.828, 15.509], [6.37, 10.253, 9.87], [0.634, 8.533, 11.315], [1.226, 7.245, 8.524], [0.24, 4.218, 8.509], [6.981, 9.238, 18.536], [5.361, 7.169, 7.007], [0.87, 9.965, 8.347], [9.397, 2.346, 5.402], [8.366, 7.564, 11.632], [0.702, 1.499, 10.089], [4.699, 8.564, 6.621], [7.643, 3.714, 12.391], [9.644, 3.925, 5.803], [10.428, 0.563, 9.022], [8.014, 1.472, 14.007], [9.018, 10.41, 9.558], [4.219, 6.012, 6.94], [7.773, 5.666, 8.035], [6.551, 6.678, 6.015], [0.473, 2.761, 11.057], [5.209, 4.695, 12.404], [10.282, 3.834, 10.018], [0.819, 9.331, 6.847], [8.302, 2.144, 16.416], [2.749, 7.837, 8.362], [1.814, 3.294, 6.282], [7.869, 9.11, 11.718], [3.009, 1.552, 14.621], [4.529, 7.42, 12.763], [6.201, 0.56, 16.021], [2.854, 10.37, 14.732], [6.019, 4.172, 6.67], [0.948, 5.666, 8.62], [7.797, 10.35, 10.628], [4.463, 1.483, 10.512], [9.992, 1.498, 7.769], [9.952, 7.532, 12.124], [1.41, 1.772, 5.871], [6.722, 5.007, 11.933], [2.364, 9.515, 6.396], [7.235, 5.285, 6.525], [2.056, 8.023, 12.093], [8.504, 3.907, 20.694], [0.629, 7.83, 9.884], [8.315, 2.243, 12.587], [9.917, 2.176, 16.944], [4.112, 3.984, 8.587], [5.928, 7.349, 8.535], [10.37, 1.303, 6.188], [6.529, 5.219, 10.296], [1.842, 3.3, 11.746], [1.483, 3.366, 7.88], [7.518, 6.392, 12.42], [4.118, 9.329, 10.93], [9.97, 2.545, 12.406], [1.646, 8.692, 17.406], [8.346, 4.826, 5.409], [8.382, 5.5, 17.253], [3.354, 5.356, 22.781], [10.352, 0.104, 22.778], [8.58, 1.378, 20.854], [6.852, 7.883, 22.591], [5.584, 3.12, 15.018], [5.069, 5.034, 17.207], [6.762, 8.123, 20.476], [1.568, 6.698, 20.916], [6.793, 5.501, 15.189], [6.671, 1.358, 18.832], [10.353, 3.882, 24.166], [5.174, 9.243, 20.8], [8.601, 2.588, 24.538], [1.654, 9.212, 20.445], [1.603, 1.218, 23.06], [4.184, 2.238, 16.86], [5.102, 7.84, 24.546], [3.354, 3.88, 24.163], [9.901, 9.525, 18.525], [5.104, 1.217, 23.06], [3.57, 1.112, 19.034], [3.52, 6.83, 18.982], [8.547, 9.25, 20.666], [3.351, 2.629, 22.577], [0.097, 9.49, 16.563], [5.29, 7.572, 16.214], [1.607, 5.028, 24.597], [3.353, 0.102, 22.775], [8.603, 6.474, 23.078], [1.602, 2.588, 24.531], [3.082, 4.227, 19.426], [1.678, 5.642, 19.194], [8.603, 10.284, 24.594], [10.354, 5.358, 22.785], [8.62, 5.451, 19.387], [10.352, 9.137, 24.173], [3.284, 7.733, 16.963], [0.1, 4.318, 19.305], [5.103, 2.586, 24.532], [10.345, 2.633, 22.579], [6.774, 2.68, 20.435], [5.103, 5.027, 24.596], [10.422, 8.255, 20.354], [10.344, 7.884, 22.592], [8.6, 7.841, 24.553], [1.544, 1.932, 20.857], [6.852, 2.631, 22.578], [5.132, 6.672, 20.94], [8.602, 1.221, 23.063], [8.354, 0.098, 19.173], [5.105, 6.469, 23.074], [6.854, 3.88, 24.166], [5.178, 3.919, 20.652], [9.684, 1.889, 18.559], [5.163, 1.488, 21.034], [5.053, 5.382, 19.31], [3.353, 9.136, 24.17], [6.855, 5.356, 22.783], [1.604, 10.283, 24.591], [3.459, 8.336, 20.456], [5.102, 10.283, 24.592], [1.6, 7.841, 24.545], [8.605, 5.029, 24.598], [3.488, 2.529, 20.48], [10.2, 2.696, 20.432], [6.853, 9.135, 24.172], [10.243, 6.78, 18.912], [1.603, 6.47, 23.074], [6.854, 0.103, 22.778], [3.351, 7.881, 22.589], [6.802, 6.66, 18.963], [6.724, 4.142, 16.553], [10.454, 5.716, 16.459], [1.195, 3.433, 14.133], [7.822, 1.27, 11.424], [2.839, 7.162, 15.063], [8.475, 9.966, 15.957], [0.33, 10.004, 11.618], [4.001, 3.498, 10.633], [4.843, 0.396, 17.706], [4.627, 6.063, 14.387], [1.918, 5.99, 17.275], [7.246, 7.791, 16.873], [3.63, 9.957, 16.102], [6.867, 4.066, 18.759], [0.95, 7.514, 14.044], [0.54, 5.39, 14.348], [3.565, 9.828, 13.4], [0.264, 0.992, 16.332], [9.944, 7.734, 15.716], [0.046, 3.502, 16.288], [3.194, 4.049, 14.848], [4.189, 9.128, 18.433], [8.56, 6.714, 20.939]]}, "structure_after_r2SCAN": {"cell_angstrom": [10.5, 10.5, 30.0], "elements": "O Si Si Si O O O Si O O O Si Si O Si O Si Si Si O Si O O Si O O O Si Si O O O O O Si O O Si O O Si O O O O Si O O Si O O O O Si O Si O O O Si Si O O Si O O O O O O O O O O O O O O O Hf O O O Hf O O O Hf O O Hf O Hf O O O O Hf O O O Hf O O Hf O O Hf Hf Hf O O O Hf O Hf O O O O O Hf Hf Hf Hf O O O Hf Hf O O Hf O O O Hf Hf Hf O Hf O O O U Eu Eu O O O O Eu U Eu O Eu O O Eu O O O O O O O O", "tags": "00111100000110111001000110100110001110100111110011010100111110001101111012212111111212121221211121122221122121122121221212122111122212221121222111111111111111111111111", "positions_angstrom": [[3.377, 3.662, 6.079], [4.443, 4.417, 7.063], [7.036, 6.387, 9.247], [4.017, 2.921, 15.238], [8.158, 7.231, 10.03], [1.334, 10.137, 14.893], [4.053, 10.207, 8.528], [3.452, 9.07, 7.525], [10.32, 10.194, 5.892], [0.429, 7.787, 7.176], [9.6, 4.135, 7.39], [3.632, 8.641, 12.226], [4.779, 10.514, 9.954], [0.727, 4.237, 5.435], [7.665, 1.126, 15.544], [6.4, 10.236, 9.869], [0.686, 8.355, 11.309], [1.226, 7.245, 8.524], [0.24, 4.218, 8.509], [6.907, 9.507, 18.509], [5.361, 7.169, 7.007], [0.87, 9.965, 8.347], [9.397, 2.346, 5.402], [8.377, 7.536, 11.603], [0.661, 1.385, 10.214], [4.699, 8.564, 6.621], [7.596, 3.744, 12.357], [9.644, 3.925, 5.803], [10.428, 0.563, 9.022], [7.989, 1.585, 14.007], [9.078, 10.363, 9.634], [4.219, 6.012, 6.94], [7.773, 5.666, 8.035], [6.551, 6.678, 6.015], [0.452, 2.742, 11.068], [5.181, 4.767, 12.444], [10.271, 3.773, 9.993], [0.819, 9.331, 6.847], [8.216, 2.5, 16.358], [2.749, 7.837, 8.362], [1.814, 3.294, 6.282], [7.932, 9.102, 11.742], [3.193, 1.707, 14.434], [4.64, 7.555, 12.763], [6.128, 0.832, 15.964], [2.881, 10.582, 14.662], [6.019, 4.172, 6.67], [0.948, 5.666, 8.62], [7.808, 10.335, 10.65], [4.517, 1.504, 10.491], [9.992, 1.498, 7.769], [9.963, 7.37, 12.012], [1.41, 1.772, 5.871], [6.682, 5.054, 11.936], [2.364, 9.515, 6.396], [7.235, 5.285, 6.525], [2.175, 7.822, 11.903], [8.427, 4.202, 20.616], [0.563, 7.916, 9.806], [8.282, 2.292, 12.561], [9.827, 2.54, 16.923], [4.112, 3.984, 8.587], [5.928, 7.349, 8.535], [10.37, 1.303, 6.188], [6.493, 5.243, 10.302], [1.802, 3.335, 11.736], [1.483, 3.366, 7.88], [7.498, 6.413, 12.418], [4.126, 9.38, 10.906], [9.929, 2.592, 12.398], [1.572, 8.917, 17.364], [8.346, 4.826, 5.409], [8.358, 5.844, 17.232], [3.3, 5.662, 22.717], [10.298, 0.411, 22.714], [8.523, 1.666, 20.792], [6.798, 8.189, 22.526], [5.586, 3.42, 15.076], [5.02, 5.298, 17.181], [6.698, 8.409, 20.431], [1.537, 7.023, 20.871], [6.797, 5.812, 15.189], [6.588, 1.604, 18.792], [10.299, 4.188, 24.102], [5.117, 9.523, 20.726], [8.548, 2.894, 24.474], [1.598, 9.529, 20.426], [1.549, 1.524, 22.996], [4.063, 2.409, 16.781], [5.048, 8.146, 24.482], [3.3, 4.186, 24.099], [9.905, 9.863, 18.553], [5.051, 1.523, 22.996], [3.575, 1.433, 18.992], [3.473, 7.14, 18.958], [8.472, 9.54, 20.61], [3.298, 2.935, 22.513], [0.081, 9.869, 16.592], [5.222, 7.834, 16.229], [1.553, 5.334, 24.533], [3.299, 0.408, 22.71], [8.549, 6.78, 23.014], [1.548, 2.894, 24.467], [3.031, 4.546, 19.427], [1.64, 5.943, 19.171], [8.549, 10.591, 24.53], [10.3, 5.664, 22.721], [8.627, 5.767, 19.363], [10.298, 9.443, 24.109], [3.227, 7.992, 16.904], [0.068, 4.633, 19.321], [5.049, 2.893, 24.468], [10.292, 2.939, 22.515], [6.722, 2.941, 20.388], [5.05, 5.333, 24.532], [10.379, 8.572, 20.323], [10.29, 8.19, 22.527], [8.546, 8.148, 24.488], [1.492, 2.257, 20.793], [6.798, 2.937, 22.514], [5.067, 6.969, 20.898], [8.548, 1.527, 22.999], [8.292, 0.372, 19.121], [5.051, 6.775, 23.01], [6.8, 4.186, 24.102], [5.171, 4.217, 20.535], [9.56, 2.245, 18.522], [5.104, 1.808, 20.987], [4.971, 5.716, 19.269], [3.299, 9.442, 24.105], [6.801, 5.662, 22.718], [1.55, 10.589, 24.527], [3.383, 8.631, 20.438], [5.048, 10.589, 24.528], [1.546, 8.147, 24.48], [8.551, 5.335, 24.534], [3.433, 2.847, 20.44], [10.137, 2.996, 20.389], [6.799, 9.441, 24.108], [10.22, 7.093, 18.874], [1.549, 6.776, 23.01], [6.8, 0.409, 22.714], [3.297, 8.187, 22.525], [6.759, 6.885, 18.964], [6.745, 4.48, 16.571], [10.471, 6.144, 16.385], [1.079, 3.761, 14.086], [7.826, 1.261, 11.436], [2.759, 7.469, 15.038], [8.435, 10.346, 16.174], [0.456, 9.684, 12.1], [3.992, 3.544, 10.659], [4.804, 0.632, 17.681], [4.548, 6.207, 14.403], [1.962, 6.215, 17.258], [7.254, 8.106, 16.774], [3.662, 10.157, 16.032], [6.868, 4.253, 18.613], [0.883, 8.071, 13.953], [0.503, 5.765, 14.274], [3.352, 9.811, 13.333], [0.212, 1.37, 16.348], [9.821, 8.187, 15.676], [-0.088, 3.878, 16.261], [3.149, 4.214, 14.773], [4.037, 9.452, 18.41], [8.542, 7.018, 20.89]]}, "run_times": ["melt and quench of 2 cells with the learned potential PET-MAD, 64 runs (167 atoms): 3,577 to 6,317 s each on 4 vCPUs (AMD EPYC, Intel Xeon).", "r²SCAN relaxation in VASP, 128 runs (167 atoms): 1,064 to 16,756 s each on 16 vCPUs (AMD EPYC, Intel Xeon).", "HSE06 single point in VASP, 4 runs (167 atoms): 1,799 to 2,546 s each on 16 vCPUs (AMD EPYC)."]}